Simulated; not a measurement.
{"subject": "A step of wet etching: the Si–N bond of Si(NH₂)₂F–NHSiH₃, attacked in water by F⁻, with 4 further water molecules", "context": "The cluster is a free molecule that stands for one site of silicon nitride, with no lattice to hold it. The etchant is met in ammonium fluoride and buffered HF. Clusters and etchants are crossed systematically, so this needn't be a workable etch, and one step's rate isn't a film's etch rate.", "cluster_smiles": "N[Si:1](N)(F)[NH:2][SiH3]", "etchant_smiles": "[F-:3]", "numbered_atoms": "1 is the centre, 2 leaves it, and 3 or an atom like it attacks. Protons on N, O, S and halogens are free to move, so the names are of the starting forms.", "total_charge": -1, "method": {"search": "A learned potential (OrbMol-v2), with a correction for the solvent that we fitted to DFT, searched at random for the complexes, intermediates and saddles, with protons passing directly or by way of the other molecules. It kept only paths on which the named etchant breaks the named bond, though a water may bind the centre too, and which leave the cluster's other bonds whole. So an attack by another of the molecules, on another bond or on a capping group may be faster. Most of that search ran on a quicker network that we taught to copy the potential, which then refined the lowest. All structures are closed shells, so no path by way of radicals, or of the solid's own electrons and holes, was searched.", "structures_and_vibrations": "B3LYP-D4 in PySCF, in a C-PCM continuum of water with SMD's radii (but at least 2 Å for metals), then converged the lowest candidates, followed each saddle downhill to both its ends by relaxations in short steps, and gave the vibrations, by differences of its forces. Its basis is def2-SVP on H to F, and def2-TZVP on heavier atoms without the main groups' f functions, with diffuse functions on N, chalcogens and halogens. Every structure, vibration and energy here is from DFT or beyond. ", "energies": "Final energies are single points by PySCF, in the def2-TZVPD basis with density fitting, in SMD's continuum of water at 25 °C, with SMD18's radii for Br and I and at least 2 Å for each metal. Elements past Kr have def2's scalar-relativistic core potentials, and there is no other relativity, no spin–orbit coupling and no counterpoise correction. The second continuum is C-PCM, with 1.2 times the van der Waals radii (1.32 Å for H, and at least 2.4 Å for metals) and no surface tensions. The values in a vacuum are on the same structures. There most ions with two or more negative charges don't bind their last electrons, which only the basis holds in. CCSD(T) is a composite estimate of its basis limit in a vacuum, with ωB97M-V's solvation energy added: Hartree–Fock in quadruple zeta, MP2's correlation extrapolated from triple and quadruple zeta (both by PySCF), and Psi4's DLPNO-CCSD(T) less its local MP2 in triple zeta, with its normal cut-offs, but for a tight one on pairs and looser ones on triples. The bases are jun-cc-pV(n+d)Z for H, B to F and Al to Cl, cc-pwCVnZ for the d block, and aug-cc-pwCVnZ less its highest diffuse shell for the heavier p block, with core potentials from Cu on. The d block's outer cores and the heavier p block's d shells are correlated, and other cores are frozen. On 14 small reactions of ours, the local approximation was 0.014 eV (0.6% of their mean size) from canonical CCSD(T) on average, and at most 0.04 eV (3%), and bound every complex a little too weakly. ωB97M-V was repeated in def2-QZVPPD, as a check of the basis.", "charges_and_bond_orders": "Charges, Wiberg's bond orders (both in intrinsic atomic orbitals) and frontier levels are ωB97M-V's in SMD. Atoms are numbered by their lines in that point's own structure, and angles are in degrees.", "free_energies": "A free energy adds to each method's energy the zero-point and thermal terms of a rigid rotor and harmonic oscillator, with Grimme's free-rotor entropy for soft modes, at 1 mol/L. Each state is the lowest arrangement that was found for it, with no symmetry number or entropy of conformers, so values are for one bond. Changes of conformer and of hydrogen bonds, the moves of protons away from an intermediate's centre or within the reactants' and products' complexes, and a metal's uptake of water are all taken to be fast.", "barriers_and_rates": "The barrier is the largest rise in free energy along the path, from the separate reactants, their complex, or any intermediate that is reached before that rise's top. B3LYP-D4, with estimated thermal terms, judges which minima off the path are so reached. But where such a minimum seemed deep enough to raise the barrier, and its way in lay within about 30 kJ/mol of that top, ωB97M-V at 25 °C settles it for all methods. Every method's barrier is along the path that is lowest by ωB97M-V, which needn't be its own lowest. Rates are Eyring's, with no tunnelling or recrossing. The continuum is that of pure water at 25 °C at every temperature, which is a rough stand-in for a hot or concentrated bath, and its own entropy is counted in the energy. Bringing molecules together costs a gas's entropy here, so a barrier from the separate reactants probably grows too fast with temperature, by roughly 15 kJ/mol in 100 K, and these rates give no reliable activation energy."}, "known_errors": "These calculations missed their check against measurements, in every method. On 31 measured rates of molecules in water, ωB97M-V's barriers are 13 kJ/mol (17%) off on average, which is over a hundredfold in rate. It orders 49 of 53 clearly different pairs of molecules' rates rightly, but its differences are about as far off as the measured ones are large. Against 19 etch rates of Si, Ge and their compounds, each taken as one site's barrier, it's 27 kJ/mol (30%) off, and orders only 16 of 21 clear pairs rightly, so it doesn't predict selectivities. Its 22 activation energies are 30 kJ/mol (51%) too low on average. No molecule tested an oxidation, fluoride's attack on Si, or any bond of Si or Ge but Si–O, and nothing tested HfO₂, ZrO₂, a low-k film or any III–V compound but AlN. For Si–N bonds, ωB97M-V's barriers are 38 kJ/mol (40%) too low on average against six etch rates of silicon nitride, and they wrongly make it faster than silica in dilute HF. In our own tests, three new searches in place of the one, with an earlier and less thorough way of following them up, moved 102 barriers by 4 kJ/mol (6%) on average, 13 of them by over 10, and by at most 26. Converging and vibrating the structures again in a triple-zeta basis on every atom moved 21 smaller cases' barriers by 1.2 kJ/mol (1.4%) on average, and by at most 4. The forces leave out the grid's response. Adding it, on a finer grid, moved 34 structures' free energies by 0.3 kJ/mol on average (0.4% of a typical barrier), and by at most 3.", "separate_reactants": {"about": "The zero of every level is the cluster alone at 1 mol/L, and the etchant together with its waters at 1 mol/L, each in the continuum. The etchant's waters are arranged as in a further search, for forms with fewer hydrogen bonds, whose softer vibrations lower the free energy. ", "cluster": {"centre": "Si2", "centre's_charge": 1.85, "centre's_neighbours": [{"atoms": "Si2–N5", "group": "NH(Si), which leaves", "length_ang": 1.715, "bond_order": 0.76, "charge": -1.21, "hydrogen_bonds_accepted": 0}, {"atoms": "Si2–N1", "group": "NH₂", "length_ang": 1.704, "bond_order": 0.82, "charge": -1.06, "hydrogen_bonds_accepted": 0, "angle_from_the_leaving_atom": 121}, {"atoms": "Si2–N3", "group": "NH₂", "length_ang": 1.691, "bond_order": 0.86, "charge": -1.05, "hydrogen_bonds_accepted": 0, "angle_from_the_leaving_atom": 106}, {"atoms": "Si2–F4", "group": "F", "length_ang": 1.635, "bond_order": 0.59, "charge": -0.6, "hydrogen_bonds_accepted": 0, "angle_from_the_leaving_atom": 104}], "highest_filled_eV": -9.524, "lowest_empty_eV": 0.815}, "etchant_with_its_waters": {"molecules": "F⁻ + 4 H₂O", "highest_filled_eV": -11.175, "imaginary_modes_counted_as_real_per_cm": ["52i", "10i"]}}, "mechanism": "associative: the centre takes a new group, and the bond breaks afterwards", "lowest_path_found": [{"point": "the reactants' complex", "molecules": "Si₂H₈N₃F + F⁻ + 4 H₂O", "free_energy_at_25_C_kJ_per_mol": {"ωB97M-V": 39.0, "PBE0-D3(BJ)": 33.0, "r²SCAN-D4": 29.9, "LC-ωPBE-D3(BJ)": 42.6, "ωB97M-V in C-PCM": 40.0}, "energy_without_thermal_terms_by_ωB97M-V_kJ_per_mol": -46.3, "centre": "Si2", "centre's_charge": 1.85, "centre's_neighbours": [{"atoms": "Si2–N5", "group": "NH(Si), which leaves", "length_ang": 1.696, "bond_order": 0.82, "charge": -1.21, "hydrogen_bonds_accepted": 0}, {"atoms": "Si2–N1", "group": "NH₂", "length_ang": 1.716, "bond_order": 0.8, "charge": -1.03, "hydrogen_bonds_accepted": 1, "angle_from_the_leaving_atom": 114}, {"atoms": "Si2–N3", "group": "NH₂", "length_ang": 1.712, "bond_order": 0.81, "charge": -1.03, "hydrogen_bonds_accepted": 1, "angle_from_the_leaving_atom": 113}, {"atoms": "Si2–F4", "group": "F", "length_ang": 1.638, "bond_order": 0.59, "charge": -0.59, "hydrogen_bonds_accepted": 0, "angle_from_the_leaving_atom": 103}]}, {"point": "saddle 1", "what": "Between the two ends of its descents, Si2–O11 forms and H26 moves from O11 to F7.", "unstable_mode_per_cm": "78i", "that_mode_mostly_changes": ["Si2–O11"], "free_energy_at_25_C_kJ_per_mol": {"ωB97M-V": 81.4, "PBE0-D3(BJ)": 82.3, "r²SCAN-D4": 75.3, "LC-ωPBE-D3(BJ)": 87.0, "ωB97M-V in C-PCM": 80.2}, "energy_without_thermal_terms_by_ωB97M-V_kJ_per_mol": -10.4, "centre": "Si2", "centre's_charge": 1.82, "centre's_neighbours": [{"atoms": "Si2–N5", "group": "NH(Si), which leaves", "length_ang": 1.74, "bond_order": 0.72, "charge": -1.19, "hydrogen_bonds_accepted": 1}, {"atoms": "Si2–N1", "group": "NH₂", "length_ang": 1.708, "bond_order": 0.83, "charge": -1.05, "hydrogen_bonds_accepted": 0, "angle_from_the_leaving_atom": 119}, {"atoms": "Si2–N3", "group": "NH₂", "length_ang": 1.733, "bond_order": 0.77, "charge": -1.02, "hydrogen_bonds_accepted": 1, "angle_from_the_leaving_atom": 114}, {"atoms": "Si2–F4", "group": "F", "length_ang": 1.659, "bond_order": 0.56, "charge": -0.61, "hydrogen_bonds_accepted": 0, "angle_from_the_leaving_atom": 98}, {"atoms": "Si2–O11", "group": "OH₂", "length_ang": 2.472, "bond_order": 0.15, "charge": -0.75, "hydrogen_bonds_accepted": 1, "angle_from_the_leaving_atom": 81}]}, {"point": "intermediate 1", "what": "an adduct", "molecules": "Si₂H₉N₃OF⁻ + HF + 3 H₂O", "free_energy_at_25_C_kJ_per_mol": {"ωB97M-V": 62.4, "PBE0-D3(BJ)": 60.6, "r²SCAN-D4": 52.4, "LC-ωPBE-D3(BJ)": 64.7, "ωB97M-V in C-PCM": 58.5}, "energy_without_thermal_terms_by_ωB97M-V_kJ_per_mol": -25.0, "centre": "Si2", "centre's_charge": 1.77, "centre's_neighbours": [{"atoms": "Si2–N5", "group": "NH(Si), which leaves", "length_ang": 1.764, "bond_order": 0.7, "charge": -1.17, "hydrogen_bonds_accepted": 1}, {"atoms": "Si2–N1", "group": "NH₂", "length_ang": 1.729, "bond_order": 0.8, "charge": -1.05, "hydrogen_bonds_accepted": 0, "angle_from_the_leaving_atom": 120}, {"atoms": "Si2–N3", "group": "NH₂", "length_ang": 1.76, "bond_order": 0.71, "charge": -1.0, "hydrogen_bonds_accepted": 1, "angle_from_the_leaving_atom": 119}, {"atoms": "Si2–F4", "group": "F", "length_ang": 1.742, "bond_order": 0.45, "charge": -0.65, "hydrogen_bonds_accepted": 0, "angle_from_the_leaving_atom": 89}, {"atoms": "Si2–O11", "group": "OH", "length_ang": 1.872, "bond_order": 0.44, "charge": -0.79, "hydrogen_bonds_accepted": 2, "angle_from_the_leaving_atom": 91}]}, {"point": "saddle 2", "what": "Between the two ends of its descents, H12 moves from O10 to N1 and H24 moves from F7 to O10.", "unstable_mode_per_cm": "925i", "that_mode_mostly_changes": ["N1–H12", "O10–H12", "F7–H24", "O10–H24"], "free_energy_at_25_C_kJ_per_mol": {"ωB97M-V": 77.5, "PBE0-D3(BJ)": 65.2, "r²SCAN-D4": 56.4, "LC-ωPBE-D3(BJ)": 73.7, "ωB97M-V in C-PCM": 66.7}, "energy_without_thermal_terms_by_ωB97M-V_kJ_per_mol": -3.6, "centre": "Si2", "centre's_charge": 1.79, "centre's_neighbours": [{"atoms": "Si2–N5", "group": "NH(Si), which leaves", "length_ang": 1.765, "bond_order": 0.69, "charge": -1.17, "hydrogen_bonds_accepted": 1}, {"atoms": "Si2–N1", "group": "NH₂", "length_ang": 1.812, "bond_order": 0.62, "charge": -0.92, "hydrogen_bonds_accepted": 1, "angle_from_the_leaving_atom": 118}, {"atoms": "Si2–N3", "group": "NH₂", "length_ang": 1.729, "bond_order": 0.81, "charge": -1.04, "hydrogen_bonds_accepted": 0, "angle_from_the_leaving_atom": 124}, {"atoms": "Si2–F4", "group": "F", "length_ang": 1.771, "bond_order": 0.42, "charge": -0.66, "hydrogen_bonds_accepted": 0, "angle_from_the_leaving_atom": 88}, {"atoms": "Si2–O11", "group": "OH", "length_ang": 1.778, "bond_order": 0.54, "charge": -0.91, "hydrogen_bonds_accepted": 1, "angle_from_the_leaving_atom": 90}], "other_changing_bonds": [{"atoms": "N1–H12", "length_ang": 1.367, "bond_order": 0.37}, {"atoms": "F7–H24", "length_ang": 1.192, "bond_order": 0.36}, {"atoms": "O10–H12", "length_ang": 1.159, "bond_order": 0.48}, {"atoms": "O10–H24", "length_ang": 1.161, "bond_order": 0.48}]}, {"point": "intermediate 2", "what": "an adduct", "molecules": "Si₂H₁₀N₃OF + F⁻ + 3 H₂O", "free_energy_at_25_C_kJ_per_mol": {"ωB97M-V": -7.7, "PBE0-D3(BJ)": -7.2, "r²SCAN-D4": -15.1, "LC-ωPBE-D3(BJ)": -6.2, "ωB97M-V in C-PCM": -5.4}, "energy_without_thermal_terms_by_ωB97M-V_kJ_per_mol": -97.0, "centre": "Si2", "centre's_charge": 1.81, "centre's_neighbours": [{"atoms": "Si2–N5", "group": "NH(Si), which leaves", "length_ang": 1.734, "bond_order": 0.75, "charge": -1.2, "hydrogen_bonds_accepted": 0}, {"atoms": "Si2–N1", "group": "NH₃", "length_ang": 1.976, "bond_order": 0.43, "charge": -0.78, "hydrogen_bonds_accepted": 0, "angle_from_the_leaving_atom": 90}, {"atoms": "Si2–N3", "group": "NH₂", "length_ang": 1.746, "bond_order": 0.74, "charge": -1.02, "hydrogen_bonds_accepted": 1, "angle_from_the_leaving_atom": 121}, {"atoms": "Si2–F4", "group": "F", "length_ang": 1.733, "bond_order": 0.47, "charge": -0.64, "hydrogen_bonds_accepted": 0, "angle_from_the_leaving_atom": 91}, {"atoms": "Si2–O11", "group": "OH", "length_ang": 1.688, "bond_order": 0.69, "charge": -0.93, "hydrogen_bonds_accepted": 0, "angle_from_the_leaving_atom": 119}], "imaginary_modes_counted_as_real_per_cm": ["13i"]}, {"point": "saddle 3", "what": "Between the two ends of its descents, Si2–F7 forms.", "unstable_mode_per_cm": "137i", "that_mode_mostly_changes": ["Si2–F7"], "free_energy_at_25_C_kJ_per_mol": {"ωB97M-V": 59.9, "PBE0-D3(BJ)": 67.2, "r²SCAN-D4": 52.7, "LC-ωPBE-D3(BJ)": 66.2, "ωB97M-V in C-PCM": 62.4}, "energy_without_thermal_terms_by_ωB97M-V_kJ_per_mol": -29.6, "centre": "Si2", "centre's_charge": 1.8, "centre's_neighbours": [{"atoms": "Si2–N5", "group": "NH(Si), which leaves", "length_ang": 1.766, "bond_order": 0.67, "charge": -1.2, "hydrogen_bonds_accepted": 0}, {"atoms": "Si2–N1", "group": "NH₂", "length_ang": 1.797, "bond_order": 0.68, "charge": -0.97, "hydrogen_bonds_accepted": 1, "angle_from_the_leaving_atom": 107}, {"atoms": "Si2–N3", "group": "NH₃", "length_ang": 1.967, "bond_order": 0.44, "charge": -0.75, "hydrogen_bonds_accepted": 0, "angle_from_the_leaving_atom": 95}, {"atoms": "Si2–F4", "group": "F", "length_ang": 1.723, "bond_order": 0.49, "charge": -0.64, "hydrogen_bonds_accepted": 0, "angle_from_the_leaving_atom": 95}, {"atoms": "Si2–F7", "group": "F", "length_ang": 2.281, "bond_order": 0.19, "charge": -0.67, "hydrogen_bonds_accepted": 2, "angle_from_the_leaving_atom": 169}, {"atoms": "Si2–O11", "group": "OH", "length_ang": 1.725, "bond_order": 0.61, "charge": -0.95, "hydrogen_bonds_accepted": 0, "angle_from_the_leaving_atom": 95}]}, {"point": "intermediate 3", "what": "an adduct", "molecules": "Si₂H₁₀N₃OF₂⁻ + 3 H₂O", "free_energy_at_25_C_kJ_per_mol": {"ωB97M-V": 40.1, "PBE0-D3(BJ)": 44.0, "r²SCAN-D4": 27.7, "LC-ωPBE-D3(BJ)": 45.7, "ωB97M-V in C-PCM": 41.0}, "energy_without_thermal_terms_by_ωB97M-V_kJ_per_mol": -67.3, "centre": "Si2", "centre's_charge": 1.8, "centre's_neighbours": [{"atoms": "Si2–N5", "group": "NH(Si), which leaves", "length_ang": 1.85, "bond_order": 0.59, "charge": -1.16, "hydrogen_bonds_accepted": 1}, {"atoms": "Si2–N1", "group": "NH₂", "length_ang": 1.839, "bond_order": 0.6, "charge": -0.96, "hydrogen_bonds_accepted": 1, "angle_from_the_leaving_atom": 92}, {"atoms": "Si2–N3", "group": "NH₃", "length_ang": 2.027, "bond_order": 0.39, "charge": -0.75, "hydrogen_bonds_accepted": 0, "angle_from_the_leaving_atom": 87}, {"atoms": "Si2–F4", "group": "F", "length_ang": 1.734, "bond_order": 0.48, "charge": -0.65, "hydrogen_bonds_accepted": 0, "angle_from_the_leaving_atom": 93}, {"atoms": "Si2–F7", "group": "F", "length_ang": 1.745, "bond_order": 0.47, "charge": -0.67, "hydrogen_bonds_accepted": 0, "angle_from_the_leaving_atom": 91}, {"atoms": "Si2–O11", "group": "OH", "length_ang": 1.777, "bond_order": 0.56, "charge": -0.91, "hydrogen_bonds_accepted": 1, "angle_from_the_leaving_atom": 174}]}, {"point": "saddle 4", "what": "Between the two ends of its descents, H23 moves from O10 to N5.", "unstable_mode_per_cm": "1002i", "that_mode_mostly_changes": ["O10–H23", "N5–H23"], "free_energy_at_25_C_kJ_per_mol": {"ωB97M-V": 56.7, "PBE0-D3(BJ)": 54.5, "r²SCAN-D4": 38.0, "LC-ωPBE-D3(BJ)": 57.4, "ωB97M-V in C-PCM": 56.0}, "energy_without_thermal_terms_by_ωB97M-V_kJ_per_mol": -36.4, "note": "By ωB97M-V, with the thermal terms, it lies under a neighbouring minimum, and so is no barrier from that side.", "centre": "Si2", "centre's_charge": 1.82, "centre's_neighbours": [{"atoms": "Si2–N5", "group": "NH₂(Si), which leaves", "length_ang": 1.91, "bond_order": 0.5, "charge": -1.04, "hydrogen_bonds_accepted": 0}, {"atoms": "Si2–N1", "group": "NH₃", "length_ang": 2.002, "bond_order": 0.42, "charge": -0.75, "hydrogen_bonds_accepted": 0, "angle_from_the_leaving_atom": 89}, {"atoms": "Si2–N3", "group": "NH₂", "length_ang": 1.823, "bond_order": 0.64, "charge": -0.98, "hydrogen_bonds_accepted": 1, "angle_from_the_leaving_atom": 94}, {"atoms": "Si2–F4", "group": "F", "length_ang": 1.735, "bond_order": 0.48, "charge": -0.66, "hydrogen_bonds_accepted": 0, "angle_from_the_leaving_atom": 172}, {"atoms": "Si2–F7", "group": "F", "length_ang": 1.736, "bond_order": 0.46, "charge": -0.64, "hydrogen_bonds_accepted": 0, "angle_from_the_leaving_atom": 88}, {"atoms": "Si2–O11", "group": "OH", "length_ang": 1.754, "bond_order": 0.57, "charge": -0.91, "hydrogen_bonds_accepted": 1, "angle_from_the_leaving_atom": 89}], "other_changing_bonds": [{"atoms": "N5–H23", "length_ang": 1.251, "bond_order": 0.48}, {"atoms": "O10–H23", "length_ang": 1.275, "bond_order": 0.38}]}, {"point": "intermediate 4", "what": "an adduct", "molecules": "Si₂H₁₁N₃OF₂ + OH⁻ + 2 H₂O", "free_energy_at_25_C_kJ_per_mol": {"ωB97M-V": 57.8, "PBE0-D3(BJ)": 59.4, "r²SCAN-D4": 46.1, "LC-ωPBE-D3(BJ)": 61.3, "ωB97M-V in C-PCM": 61.8}, "energy_without_thermal_terms_by_ωB97M-V_kJ_per_mol": -50.0, "centre": "Si2", "centre's_charge": 1.84, "centre's_neighbours": [{"atoms": "Si2–N5", "group": "NH₂(Si), which leaves", "length_ang": 2.026, "bond_order": 0.39, "charge": -0.93, "hydrogen_bonds_accepted": 0}, {"atoms": "Si2–N1", "group": "NH₂", "length_ang": 1.796, "bond_order": 0.65, "charge": -1.01, "hydrogen_bonds_accepted": 1, "angle_from_the_leaving_atom": 93}, {"atoms": "Si2–N3", "group": "NH₃", "length_ang": 1.934, "bond_order": 0.47, "charge": -0.77, "hydrogen_bonds_accepted": 0, "angle_from_the_leaving_atom": 171}, {"atoms": "Si2–F4", "group": "F", "length_ang": 1.733, "bond_order": 0.48, "charge": -0.66, "hydrogen_bonds_accepted": 0, "angle_from_the_leaving_atom": 85}, {"atoms": "Si2–F7", "group": "F", "length_ang": 1.716, "bond_order": 0.49, "charge": -0.66, "hydrogen_bonds_accepted": 0, "angle_from_the_leaving_atom": 87}, {"atoms": "Si2–O11", "group": "OH", "length_ang": 1.745, "bond_order": 0.57, "charge": -0.89, "hydrogen_bonds_accepted": 1, "angle_from_the_leaving_atom": 91}]}, {"point": "saddle 5", "what": "Between the two ends of its descents, H22 moves from O11 to O9.", "unstable_mode_per_cm": "768i", "that_mode_mostly_changes": ["O11–H22", "O9–H22"], "free_energy_at_25_C_kJ_per_mol": {"ωB97M-V": 69.9, "PBE0-D3(BJ)": 68.9, "r²SCAN-D4": 49.1, "LC-ωPBE-D3(BJ)": 72.0, "ωB97M-V in C-PCM": 75.4}, "energy_without_thermal_terms_by_ωB97M-V_kJ_per_mol": -22.2, "note": "By ωB97M-V, with the thermal terms, it lies under a neighbouring minimum, and so is no barrier from that side.", "centre": "Si2", "centre's_charge": 1.81, "centre's_neighbours": [{"atoms": "Si2–N5", "group": "NH₂(Si), which leaves", "length_ang": 2.011, "bond_order": 0.41, "charge": -0.93, "hydrogen_bonds_accepted": 0}, {"atoms": "Si2–N1", "group": "NH₃", "length_ang": 1.968, "bond_order": 0.43, "charge": -0.74, "hydrogen_bonds_accepted": 0, "angle_from_the_leaving_atom": 170}, {"atoms": "Si2–N3", "group": "NH₂", "length_ang": 1.835, "bond_order": 0.61, "charge": -0.99, "hydrogen_bonds_accepted": 1, "angle_from_the_leaving_atom": 93}, {"atoms": "Si2–F4", "group": "F", "length_ang": 1.753, "bond_order": 0.46, "charge": -0.65, "hydrogen_bonds_accepted": 0, "angle_from_the_leaving_atom": 87}, {"atoms": "Si2–F7", "group": "F", "length_ang": 1.748, "bond_order": 0.46, "charge": -0.67, "hydrogen_bonds_accepted": 0, "angle_from_the_leaving_atom": 87}, {"atoms": "Si2–O11", "group": "O", "length_ang": 1.68, "bond_order": 0.71, "charge": -1.06, "hydrogen_bonds_accepted": 2, "angle_from_the_leaving_atom": 93}], "other_changing_bonds": [{"atoms": "O9–H22", "length_ang": 1.174, "bond_order": 0.47}, {"atoms": "O11–H22", "length_ang": 1.258, "bond_order": 0.39}]}, {"point": "intermediate 5", "what": "an adduct", "molecules": "Si₂H₁₀N₃OF₂⁻ + 3 H₂O", "free_energy_at_25_C_kJ_per_mol": {"ωB97M-V": 73.7, "PBE0-D3(BJ)": 76.8, "r²SCAN-D4": 57.4, "LC-ωPBE-D3(BJ)": 78.4, "ωB97M-V in C-PCM": 82.9}, "energy_without_thermal_terms_by_ωB97M-V_kJ_per_mol": -27.0, "centre": "Si2", "centre's_charge": 1.81, "centre's_neighbours": [{"atoms": "Si2–N5", "group": "NH₂(Si), which leaves", "length_ang": 2.118, "bond_order": 0.33, "charge": -0.94, "hydrogen_bonds_accepted": 0}, {"atoms": "Si2–N1", "group": "NH₂", "length_ang": 1.822, "bond_order": 0.63, "charge": -0.98, "hydrogen_bonds_accepted": 1, "angle_from_the_leaving_atom": 91}, {"atoms": "Si2–N3", "group": "NH₃", "length_ang": 2.033, "bond_order": 0.4, "charge": -0.75, "hydrogen_bonds_accepted": 0, "angle_from_the_leaving_atom": 86}, {"atoms": "Si2–F4", "group": "F", "length_ang": 1.723, "bond_order": 0.49, "charge": -0.66, "hydrogen_bonds_accepted": 0, "angle_from_the_leaving_atom": 168}, {"atoms": "Si2–F7", "group": "F", "length_ang": 1.754, "bond_order": 0.45, "charge": -0.65, "hydrogen_bonds_accepted": 0, "angle_from_the_leaving_atom": 82}, {"atoms": "Si2–O11", "group": "O", "length_ang": 1.651, "bond_order": 0.79, "charge": -1.12, "hydrogen_bonds_accepted": 2, "angle_from_the_leaving_atom": 89}]}, {"point": "saddle 6", "what": "Between the two ends of its descents, Si2–N5 breaks.", "unstable_mode_per_cm": "106i", "that_mode_mostly_changes": ["Si2–N5"], "free_energy_at_25_C_kJ_per_mol": {"ωB97M-V": 73.0, "PBE0-D3(BJ)": 78.0, "r²SCAN-D4": 58.0, "LC-ωPBE-D3(BJ)": 81.9, "ωB97M-V in C-PCM": 79.9}, "energy_without_thermal_terms_by_ωB97M-V_kJ_per_mol": -25.1, "note": "By ωB97M-V, with the thermal terms, it lies under a neighbouring minimum, and so is no barrier from that side.", "centre": "Si2", "centre's_charge": 1.83, "centre's_neighbours": [{"atoms": "Si2–N5", "group": "NH₂(Si), which leaves", "length_ang": 2.464, "bond_order": 0.18, "charge": -0.97, "hydrogen_bonds_accepted": 0}, {"atoms": "Si2–N1", "group": "NH₂", "length_ang": 1.808, "bond_order": 0.65, "charge": -0.98, "hydrogen_bonds_accepted": 1, "angle_from_the_leaving_atom": 90}, {"atoms": "Si2–N3", "group": "NH₃", "length_ang": 2.025, "bond_order": 0.4, "charge": -0.74, "hydrogen_bonds_accepted": 0, "angle_from_the_leaving_atom": 84}, {"atoms": "Si2–F4", "group": "F", "length_ang": 1.698, "bond_order": 0.51, "charge": -0.65, "hydrogen_bonds_accepted": 0, "angle_from_the_leaving_atom": 168}, {"atoms": "Si2–F7", "group": "F", "length_ang": 1.719, "bond_order": 0.48, "charge": -0.64, "hydrogen_bonds_accepted": 0, "angle_from_the_leaving_atom": 79}, {"atoms": "Si2–O11", "group": "O", "length_ang": 1.632, "bond_order": 0.84, "charge": -1.11, "hydrogen_bonds_accepted": 2, "angle_from_the_leaving_atom": 84}]}, {"point": "the products' complex", "molecules": "SiH₅N₂OF₂⁻ + SiH₅N + 3 H₂O", "free_energy_at_25_C_kJ_per_mol": {"ωB97M-V": -5.5, "PBE0-D3(BJ)": -2.3, "r²SCAN-D4": -14.9, "LC-ωPBE-D3(BJ)": 4.6, "ωB97M-V in C-PCM": -6.2}, "energy_without_thermal_terms_by_ωB97M-V_kJ_per_mol": -103.8, "centre": "Si2", "centre's_charge": 1.86, "centre's_neighbours": [{"atoms": "Si2–N5", "group": "NH₂(Si), which leaves", "length_ang": 4.095, "bond_order": 0, "charge": -1.01, "hydrogen_bonds_accepted": 1}, {"atoms": "Si2–N1", "group": "NH₂", "length_ang": 1.753, "bond_order": 0.73, "charge": -1.01, "hydrogen_bonds_accepted": 1}, {"atoms": "Si2–N3", "group": "NH₂", "length_ang": 1.751, "bond_order": 0.73, "charge": -1.01, "hydrogen_bonds_accepted": 1}, {"atoms": "Si2–F4", "group": "F", "length_ang": 1.776, "bond_order": 0.43, "charge": -0.65, "hydrogen_bonds_accepted": 1}, {"atoms": "Si2–F7", "group": "F", "length_ang": 1.725, "bond_order": 0.47, "charge": -0.65, "hydrogen_bonds_accepted": 0}, {"atoms": "Si2–O11", "group": "OH", "length_ang": 1.689, "bond_order": 0.69, "charge": -0.93, "hydrogen_bonds_accepted": 0}]}], "barrier": {"at_25_C_kJ_per_mol": {"ωB97M-V": 81.4, "PBE0-D3(BJ)": 85.3, "r²SCAN-D4": 75.3, "LC-ωPBE-D3(BJ)": 88.1}, "range_over_the_methods_kJ_per_mol": 13.0, "that_range_as_percent_of_ωB97M-V's_barrier": 16, "by_ωB97M-V_it_runs": "from the separate reactants to saddle 1", "its_parts_by_ωB97M-V_kJ_per_mol": {"energy_in_a_vacuum": -39.3, "the_continuum": 28.9, "zero_point_energy": 20.6, "thermal_enthalpy": -9.8, "minus_T_times_entropy": 80.9}, "the_same_rise_by_the_structures'_B3LYP-D4_kJ_per_mol": 84.7, "the_same_rise_in_repeats_kJ_per_mol": {"ωB97M-V/def2-QZVPPD": 84.2}}, "rates": [{"celsius": 25, "barrier_by_ωB97M-V_kJ_per_mol": 81.4, "log10_of_the_rate_per_second_with_1_mol_per_L_of_etchant": {"ωB97M-V": -1.5, "PBE0-D3(BJ)": -2.1, "r²SCAN-D4": -0.4, "LC-ωPBE-D3(BJ)": -2.6, "ωB97M-V in C-PCM": -2.7}, "log10_of_the_dilute_rate_constant_from_the_separate_reactants_by_ωB97M-V_L_per_mol_s": -1.5}, {"celsius": 80, "barrier_by_ωB97M-V_kJ_per_mol": 95.2, "log10_of_the_rate_per_second_with_1_mol_per_L_of_etchant": {"ωB97M-V": -1.2, "PBE0-D3(BJ)": -1.3, "r²SCAN-D4": -0.3, "LC-ωPBE-D3(BJ)": -2.0, "ωB97M-V in C-PCM": -1.5}}], "another_path": {"mechanism": "associative: the centre takes a new group, and the bond breaks afterwards", "points": ["the reactants' complex", "saddle 1", "intermediate 1", "saddle 2", "intermediate 2", "saddle 3", "intermediate 3", "saddle 4", "intermediate 4", {"point": "saddle 7", "what": "Between the two ends of its descents, Si2–N5 breaks.", "unstable_mode_per_cm": "107i", "that_mode_mostly_changes": ["Si2–N5"], "free_energy_at_25_C_kJ_per_mol": {"ωB97M-V": 69.1, "PBE0-D3(BJ)": 74.0, "r²SCAN-D4": 56.6, "LC-ωPBE-D3(BJ)": 78.9, "ωB97M-V in C-PCM": 71.6}, "energy_without_thermal_terms_by_ωB97M-V_kJ_per_mol": -36.5, "centre": "Si2", "centre's_charge": 1.88, "centre's_neighbours": [{"atoms": "Si2–N5", "group": "NH₂(Si), which leaves", "length_ang": 2.668, "bond_order": 0.13, "charge": -0.99, "hydrogen_bonds_accepted": 0}, {"atoms": "Si2–N1", "group": "NH₂", "length_ang": 1.775, "bond_order": 0.71, "charge": -1.01, "hydrogen_bonds_accepted": 1, "angle_from_the_leaving_atom": 78}, {"atoms": "Si2–N3", "group": "NH₃", "length_ang": 1.934, "bond_order": 0.46, "charge": -0.79, "hydrogen_bonds_accepted": 0, "angle_from_the_leaving_atom": 92}, {"atoms": "Si2–F4", "group": "F", "length_ang": 1.668, "bond_order": 0.55, "charge": -0.63, "hydrogen_bonds_accepted": 0, "angle_from_the_leaving_atom": 176}, {"atoms": "Si2–F7", "group": "F", "length_ang": 1.697, "bond_order": 0.52, "charge": -0.63, "hydrogen_bonds_accepted": 0, "angle_from_the_leaving_atom": 81}, {"atoms": "Si2–O11", "group": "OH", "length_ang": 1.707, "bond_order": 0.66, "charge": -0.89, "hydrogen_bonds_accepted": 1, "angle_from_the_leaving_atom": 79}]}, "the products' complex"], "barrier_at_25_C_kJ_per_mol": {"ωB97M-V": 81.4, "PBE0-D3(BJ)": 82.3, "r²SCAN-D4": 75.3, "LC-ωPBE-D3(BJ)": 87.0, "ωB97M-V in C-PCM": 80.2}}, "a_third_path": {"mechanism": "associative: the centre takes a new group, and the bond breaks afterwards", "points": ["the reactants' complex", "saddle 1", "intermediate 1", "saddle 2", "intermediate 2", "saddle 3", "intermediate 3", "saddle 4", "intermediate 4", {"point": "saddle 8", "what": "Between the two ends of its descents, H12 moves from N1 to O10.", "unstable_mode_per_cm": "963i", "that_mode_mostly_changes": ["N1–H12", "O10–H12"], "free_energy_at_25_C_kJ_per_mol": {"ωB97M-V": 67.7, "PBE0-D3(BJ)": 66.4, "r²SCAN-D4": 50.1, "LC-ωPBE-D3(BJ)": 69.9, "ωB97M-V in C-PCM": 67.1}, "energy_without_thermal_terms_by_ωB97M-V_kJ_per_mol": -24.3, "centre": "Si2", "centre's_charge": 1.81, "centre's_neighbours": [{"atoms": "Si2–N5", "group": "NH₂(Si), which leaves", "length_ang": 2.064, "bond_order": 0.36, "charge": -0.94, "hydrogen_bonds_accepted": 0}, {"atoms": "Si2–N1", "group": "NH₂", "length_ang": 1.869, "bond_order": 0.57, "charge": -0.89, "hydrogen_bonds_accepted": 1, "angle_from_the_leaving_atom": 88}, {"atoms": "Si2–N3", "group": "NH₂", "length_ang": 1.836, "bond_order": 0.63, "charge": -0.98, "hydrogen_bonds_accepted": 1, "angle_from_the_leaving_atom": 88}, {"atoms": "Si2–F4", "group": "F", "length_ang": 1.727, "bond_order": 0.49, "charge": -0.66, "hydrogen_bonds_accepted": 0, "angle_from_the_leaving_atom": 176}, {"atoms": "Si2–F7", "group": "F", "length_ang": 1.743, "bond_order": 0.46, "charge": -0.65, "hydrogen_bonds_accepted": 0, "angle_from_the_leaving_atom": 85}, {"atoms": "Si2–O11", "group": "OH", "length_ang": 1.758, "bond_order": 0.57, "charge": -0.91, "hydrogen_bonds_accepted": 1, "angle_from_the_leaving_atom": 89}], "other_changing_bonds": [{"atoms": "N1–H12", "length_ang": 1.33, "bond_order": 0.41}, {"atoms": "O10–H12", "length_ang": 1.191, "bond_order": 0.46}]}, {"point": "intermediate 6", "what": "an adduct", "molecules": "Si₂H₁₀N₃OF₂⁻ + 3 H₂O", "free_energy_at_25_C_kJ_per_mol": {"ωB97M-V": 64.3, "PBE0-D3(BJ)": 67.5, "r²SCAN-D4": 53.8, "LC-ωPBE-D3(BJ)": 69.4, "ωB97M-V in C-PCM": 64.3}, "energy_without_thermal_terms_by_ωB97M-V_kJ_per_mol": -34.9, "centre": "Si2", "centre's_charge": 1.81, "centre's_neighbours": [{"atoms": "Si2–N5", "group": "NH₂(Si), which leaves", "length_ang": 2.089, "bond_order": 0.34, "charge": -0.93, "hydrogen_bonds_accepted": 0}, {"atoms": "Si2–N1", "group": "NH₂", "length_ang": 1.84, "bond_order": 0.62, "charge": -0.98, "hydrogen_bonds_accepted": 1, "angle_from_the_leaving_atom": 87}, {"atoms": "Si2–N3", "group": "NH₂", "length_ang": 1.827, "bond_order": 0.62, "charge": -0.98, "hydrogen_bonds_accepted": 1, "angle_from_the_leaving_atom": 90}, {"atoms": "Si2–F4", "group": "F", "length_ang": 1.731, "bond_order": 0.49, "charge": -0.66, "hydrogen_bonds_accepted": 0, "angle_from_the_leaving_atom": 174}, {"atoms": "Si2–F7", "group": "F", "length_ang": 1.756, "bond_order": 0.46, "charge": -0.65, "hydrogen_bonds_accepted": 0, "angle_from_the_leaving_atom": 84}, {"atoms": "Si2–O11", "group": "OH", "length_ang": 1.771, "bond_order": 0.57, "charge": -0.9, "hydrogen_bonds_accepted": 1, "angle_from_the_leaving_atom": 87}]}, {"point": "saddle 9", "what": "Between the two ends of its descents, Si2–N5 breaks.", "unstable_mode_per_cm": "105i", "that_mode_mostly_changes": ["Si2–N5"], "free_energy_at_25_C_kJ_per_mol": {"ωB97M-V": 69.2, "PBE0-D3(BJ)": 75.8, "r²SCAN-D4": 59.4, "LC-ωPBE-D3(BJ)": 80.7, "ωB97M-V in C-PCM": 66.8}, "energy_without_thermal_terms_by_ωB97M-V_kJ_per_mol": -32.2, "centre": "Si2", "centre's_charge": 1.84, "centre's_neighbours": [{"atoms": "Si2–N5", "group": "NH₂(Si), which leaves", "length_ang": 2.57, "bond_order": 0.15, "charge": -0.98, "hydrogen_bonds_accepted": 0}, {"atoms": "Si2–N1", "group": "NH₂", "length_ang": 1.808, "bond_order": 0.66, "charge": -1.0, "hydrogen_bonds_accepted": 1, "angle_from_the_leaving_atom": 81}, {"atoms": "Si2–N3", "group": "NH₂", "length_ang": 1.814, "bond_order": 0.63, "charge": -0.98, "hydrogen_bonds_accepted": 1, "angle_from_the_leaving_atom": 91}, {"atoms": "Si2–F4", "group": "F", "length_ang": 1.695, "bond_order": 0.52, "charge": -0.65, "hydrogen_bonds_accepted": 0, "angle_from_the_leaving_atom": 171}, {"atoms": "Si2–F7", "group": "F", "length_ang": 1.73, "bond_order": 0.49, "charge": -0.64, "hydrogen_bonds_accepted": 0, "angle_from_the_leaving_atom": 79}, {"atoms": "Si2–O11", "group": "OH", "length_ang": 1.743, "bond_order": 0.61, "charge": -0.89, "hydrogen_bonds_accepted": 1, "angle_from_the_leaving_atom": 80}]}, "the products' complex"], "barrier_at_25_C_kJ_per_mol": {"ωB97M-V": 81.4, "PBE0-D3(BJ)": 83.0, "r²SCAN-D4": 75.3, "LC-ωPBE-D3(BJ)": 87.0, "ωB97M-V in C-PCM": 80.2}}, "net_reaction": {"about": "That bond's reaction with the neutral reagent, between separate molecules in the continuum with no explicit water, each at 1 mol/L but for water, which is pure. Against eight measured equilibria, ωB97M-V's net reactions are 28 kJ/mol (109%) too favourable for the four in which HF replaces a borate's OH, and 6 (47%) off on average for the rest. Against the NBS tables (Wagman et al., J. Phys. Chem. Ref. Data 11, Suppl. 2, 1982), ωB97M-V in SMD hydrates a lone HF 14 kJ/mol (43%) too weakly, and a water 4 kJ/mol (16%) too strongly, which by itself makes the side with HF too high.", "smiles": "F + N[Si](N)(F)N[SiH3] >> N[SiH3] + N[Si](N)(F)F", "free_energy_at_25_C_kJ_per_mol": {"ωB97M-V": -77.1, "PBE0-D3(BJ)": -72.6, "r²SCAN-D4": -81.5, "LC-ωPBE-D3(BJ)": -72.2, "CCSD(T)": -76.4, "ωB97M-V in C-PCM": -78.3}, "energy_without_thermal_terms_by_ωB97M-V_kJ_per_mol": -70.9}, "other_saddles_or_held_points": {"about": "These are the structures' own B3LYP-D4 energies, with no thermal terms, above the reactants' complex. None is on the paths above.", "list": [{"between": ["an adduct", "an adduct"], "is_a_saddle": true, "energy_kJ_per_mol": 10.5, "changing_bonds_ang": ["O–H 1.26", "O–H 1.17"]}, {"between": ["intermediate 3", "an adduct"], "is_a_saddle": true, "energy_kJ_per_mol": 15.7, "changing_bonds_ang": ["N–H 1.33", "O–H 1.19"]}, {"between": ["intermediate 2", "an adduct"], "is_a_saddle": true, "energy_kJ_per_mol": 21.8, "changing_bonds_ang": ["N–H 1.21", "O–H 1.32"]}, {"between": ["an adduct", "an adduct"], "is_a_saddle": true, "energy_kJ_per_mol": 27.1, "changing_bonds_ang": ["N–H 1.21", "O–H 1.32"]}, {"between": ["intermediate 2", "an adduct"], "is_a_saddle": true, "energy_kJ_per_mol": 35.2, "changing_bonds_ang": ["N–H 1.26", "O–H 1.26", "O–H 1.78"]}, {"between": ["an adduct", "an adduct"], "is_a_saddle": true, "energy_kJ_per_mol": 38.2, "changing_bonds_ang": ["O–H 1.20", "O–H 1.23"]}, {"between": ["an adduct", "an adduct"], "is_a_saddle": true, "energy_kJ_per_mol": 38.5, "changing_bonds_ang": ["Si–F 2.62"]}, {"between": ["the products' complex", "an adduct"], "is_a_saddle": true, "energy_kJ_per_mol": 46.3, "changing_bonds_ang": ["Si–N 2.62"]}, {"between": ["intermediate 5", "an adduct"], "is_a_saddle": true, "energy_kJ_per_mol": 48.9, "changing_bonds_ang": ["N–H 1.32", "O–H 1.20"]}]}, "starts_in_the_search": 8887, "doubts": ["Some of these results are doubtful; see the notes after them."], "series": ["Si–NHSiH₃, with NH₂ or F on the centre, in which what changes is the number of F groups on the centre", "Si(NH₂)₂F–NHSiH₃ with each etchant"], "structures_ang": {"the separate cluster": ["N 1.978 -0.869 -0.623", "Si 0.960 0.347 0.002", "N 0.680 -0.005 1.632", "F 1.819 1.703 -0.305", "N -0.572 0.676 -0.695", "Si -2.114 -0.007 -0.296", "H 1.685 -1.843 -0.571", "H 2.507 -0.700 -1.476", "H 1.382 -0.459 2.212", "H -0.009 0.494 2.191", "H -0.570 1.290 -1.511", "H -3.070 0.368 -1.366", "H -2.635 0.493 1.004", "H -2.042 -1.488 -0.196"], "the reactants' complex": ["N 1.306 -0.657 -2.104", "Si 0.477 0.746 -1.565", "N -1.144 0.595 -2.095", "F 1.172 2.083 -2.208", "N 0.599 1.003 0.107", "Si 1.570 2.124 1.000", "F -1.053 -0.502 1.898", "O -0.073 -2.932 -0.956", "O -2.301 -1.355 -0.252", "O -1.543 1.725 3.141", "O 0.745 -2.438 1.736", "H 1.292 -0.863 -3.104", "H 0.567 -2.717 0.812", "H -1.752 1.409 -2.004", "H -1.311 0.148 -2.998", "H 0.433 -2.198 -1.383", "H 0.968 3.481 1.094", "H 1.744 1.602 2.378", "H 2.901 2.275 0.360", "H -0.932 -2.506 -0.732", "H 2.256 -0.787 -1.753", "H -2.006 -0.680 -0.907", "H -1.897 -1.039 0.600", "H -1.344 0.862 2.682", "H -0.757 1.905 3.678", "H 0.094 -1.704 1.870", "H -0.011 0.418 0.703"], "saddle 1": ["N 1.739 -0.730 -1.472", "Si 0.288 0.148 -1.270", "N -1.132 -0.352 -2.128", "F 0.672 1.503 -2.146", "N -0.040 0.922 0.254", "Si -0.338 2.627 0.432", "F -1.880 -0.860 1.661", "O 2.343 0.490 1.823", "O -3.354 0.087 -0.323", "O 1.949 -2.304 1.758", "O -0.247 -1.859 0.071", "H 1.980 -1.486 -0.839", "H -0.612 -2.613 -0.415", "H -1.245 0.091 -3.041", "H -1.295 -1.352 -2.230", "H 1.532 0.664 1.283", "H -1.387 3.157 -0.480", "H -0.785 2.852 1.830", "H 0.902 3.404 0.194", "H 2.149 0.879 2.690", "H 2.566 -0.213 -1.763", "H -2.656 0.014 -1.017", "H -2.885 -0.255 0.482", "H 1.165 -2.269 1.167", "H 2.179 -1.355 1.864", "H -0.965 -1.564 0.732", "H -0.644 0.372 0.883"], "intermediate 1": ["N 1.881 -0.621 -0.963", "Si 0.383 0.128 -0.533", "N 0.226 1.078 0.941", "F 0.804 1.562 -1.428", "N -1.028 -0.083 -1.571", "Si -1.273 0.746 -3.068", "F -2.076 -1.470 1.726", "O 2.645 0.974 2.274", "O -3.229 0.622 0.274", "O 1.855 -1.729 2.534", "O -0.072 -1.385 0.471", "H 2.266 -1.392 -0.426", "H -0.003 -2.211 -0.031", "H 0.006 2.062 0.789", "H -0.391 0.718 1.667", "H 1.773 1.078 1.781", "H -0.135 0.660 -4.024", "H -2.447 0.113 -3.731", "H -1.591 2.184 -2.876", "H 2.543 1.502 3.079", "H 2.611 -0.075 -1.410", "H -2.517 0.542 -0.399", "H -2.989 -0.083 0.907", "H 1.169 -1.666 1.835", "H 2.234 -0.823 2.552", "H -1.164 -1.438 1.147", "H -1.482 -0.994 -1.519"], "saddle 2": ["N 0.744 -1.432 -0.436", "Si -0.044 -0.095 -1.370", "N -0.350 -0.357 -3.051", "F 1.595 0.448 -1.763", "N -0.280 1.448 -0.545", "Si 0.759 2.818 -0.746", "F 1.366 -2.757 3.241", "O -0.392 1.000 2.331", "O -2.261 -0.964 1.732", "O 1.583 -0.853 1.876", "O -1.670 -0.611 -0.869", "H 1.189 -1.102 0.815", "H 0.133 -2.239 -0.296", "H 0.303 -0.050 -3.765", "H -1.290 -0.480 -3.416", "H -0.284 1.228 1.377", "H 1.030 3.209 -2.156", "H 0.070 3.975 -0.107", "H 2.061 2.648 -0.056", "H -1.109 0.324 2.295", "H 1.590 -1.769 -0.899", "H -2.038 -0.864 0.764", "H -1.897 -1.826 1.984", "H 1.467 -1.788 2.554", "H 0.951 -0.164 2.199", "H -1.965 -1.426 -1.299", "H -1.261 1.682 -0.392"], "intermediate 2": ["N -0.108 1.334 -0.606", "Si 1.476 0.154 -0.642", "N 0.709 -0.794 -1.891", "F 2.890 -0.847 -0.689", "N 1.242 -0.224 1.034", "Si 2.180 -1.320 1.973", "F -2.456 0.042 0.301", "O -1.373 -2.246 -0.521", "O -1.374 0.654 2.590", "O -3.709 0.993 -1.778", "O 2.353 1.536 -1.054", "H -0.281 1.772 -1.515", "H -0.981 0.847 -0.327", "H 0.048 -0.350 -2.526", "H 1.309 -1.426 -2.418", "H -1.833 -1.442 -0.178", "H 3.600 -0.908 2.139", "H 1.571 -1.365 3.331", "H 2.192 -2.713 1.449", "H -0.598 -1.859 -0.996", "H 0.025 2.103 0.057", "H -1.415 1.619 2.658", "H -1.835 0.439 1.734", "H -4.101 1.835 -1.506", "H -3.254 0.649 -0.963", "H 3.297 1.364 -1.177", "H 0.427 0.153 1.522"], "saddle 3": ["N 1.135 -1.028 -0.054", "Si -0.391 -0.080 -0.099", "N -2.118 0.630 0.520", "F -1.281 -1.542 -0.300", "N -0.607 0.451 -1.770", "Si 0.021 1.853 -2.514", "F -0.501 -0.600 2.119", "O 1.517 0.687 3.060", "O 2.514 -1.080 -2.402", "O -1.006 -3.152 2.124", "O 0.334 1.396 0.419", "H 0.997 -2.007 0.197", "H 1.970 -1.037 -1.544", "H -2.913 0.202 0.039", "H -2.171 1.640 0.375", "H 0.721 0.140 2.805", "H -0.504 3.128 -1.949", "H 1.509 1.966 -2.465", "H -0.358 1.825 -3.956", "H 1.203 1.282 3.757", "H 1.830 -0.659 0.594", "H 2.570 -0.159 -2.698", "H -2.220 0.449 1.522", "H -1.244 -3.245 1.189", "H -0.793 -2.182 2.184", "H 0.851 1.331 1.239", "H -1.063 -0.212 -2.393"], "intermediate 3": ["N 0.852 -0.417 0.849", "Si -0.555 -1.029 -0.166", "N -0.150 0.234 -1.698", "F -1.061 -2.178 1.030", "N -1.685 0.282 0.488", "Si -2.457 0.160 2.021", "F -1.798 -1.621 -1.238", "O 2.941 -1.036 -1.751", "O -0.219 2.728 0.527", "O 2.318 1.423 -0.281", "O 0.583 -2.171 -0.915", "H 1.473 -1.187 1.100", "H 1.771 0.678 0.230", "H -0.954 0.813 -1.949", "H 0.625 0.873 -1.505", "H 2.878 -0.152 -1.338", "H -1.444 -0.011 3.094", "H -3.460 -0.933 2.179", "H -3.195 1.427 2.300", "H 0.107 -0.293 -2.535", "H 0.533 -0.022 1.734", "H 0.154 -2.700 -1.600", "H 3.036 1.685 0.315", "H 0.681 2.465 0.256", "H 2.102 -1.484 -1.468", "H -2.351 0.596 -0.221", "H -0.724 1.869 0.542"], "saddle 4": ["N -0.099 -2.098 -0.862", "Si 0.991 -0.452 -0.526", "N 2.034 1.033 -0.347", "F 2.302 -1.453 -1.064", "N -0.611 0.447 -0.004", "Si -1.288 1.634 -1.114", "F 0.610 -0.059 -2.173", "O -0.889 -1.884 2.647", "O 1.099 2.951 1.306", "O -2.457 -1.180 0.560", "O 1.212 -0.963 1.138", "H -1.078 -2.016 -0.557", "H 0.301 -2.899 -0.369", "H 2.268 1.451 -1.248", "H 2.928 0.803 0.090", "H -0.076 -1.578 2.176", "H -2.273 2.446 -0.348", "H -2.021 0.940 -2.196", "H -0.294 2.567 -1.689", "H 0.848 3.701 0.749", "H -0.105 -2.332 -1.857", "H 1.444 2.241 0.653", "H -1.548 -0.331 0.283", "H -3.287 -0.690 0.640", "H -1.594 -1.665 1.984", "H 1.994 -1.523 1.238", "H -0.410 0.909 0.888"], "intermediate 4": ["N -0.979 -0.534 -0.792", "Si 0.793 -0.323 -0.587", "N 0.907 -1.442 0.986", "F 2.509 -0.110 -0.466", "N 0.963 0.767 -2.286", "Si 0.504 2.498 -2.170", "F 1.084 -1.704 -1.564", "O -1.109 -1.230 2.988", "O -1.346 1.304 2.352", "O -2.290 -2.358 0.898", "O 0.556 1.129 0.350", "H -1.834 -1.743 0.256", "H -1.248 -0.901 -1.704", "H 1.810 -1.323 1.453", "H 0.852 -2.431 0.725", "H 0.167 -1.292 1.716", "H 0.553 3.052 -3.547", "H 1.496 3.203 -1.337", "H -0.875 2.605 -1.662", "H -0.697 1.314 1.612", "H -1.527 0.310 -0.631", "H -1.278 0.354 2.685", "H 1.937 0.683 -2.600", "H -1.911 -2.050 1.771", "H -0.829 -1.557 3.854", "H 1.379 1.479 0.716", "H 0.412 0.300 -3.014"], "saddle 5": ["N 0.452 -2.217 -0.309", "Si -0.446 -0.525 0.140", "N -0.081 0.262 -1.477", "F -0.984 -1.358 1.586", "N -1.610 1.005 0.728", "Si -2.555 0.795 2.229", "F -1.874 -1.205 -0.606", "O 3.217 -0.269 -0.319", "O 0.825 2.497 1.271", "O 1.889 -0.992 -2.769", "O 0.916 0.097 0.900", "H -0.217 -2.985 -0.402", "H 0.987 -2.176 -1.182", "H -0.896 0.369 -2.081", "H 0.329 1.190 -1.364", "H 2.944 -0.515 -1.225", "H -1.633 0.637 3.368", "H -3.497 -0.330 2.084", "H -3.343 2.040 2.430", "H 1.100 -0.477 -2.346", "H 1.109 -2.476 0.430", "H 0.912 1.342 1.079", "H 2.057 -0.564 -3.621", "H 1.241 2.930 0.512", "H 2.333 -0.129 0.156", "H -2.225 1.257 -0.053", "H -0.951 1.799 0.841"], "intermediate 5": ["N -0.004 -2.020 -0.231", "Si -0.643 -0.683 0.828", "N -1.615 0.813 1.804", "F -1.314 -1.699 2.047", "N -0.216 0.763 -0.659", "Si -1.441 1.080 -1.910", "F -2.164 -0.775 -0.041", "O 2.977 -0.495 0.219", "O 1.238 2.219 1.818", "O 1.573 -1.262 -2.244", "O 0.769 -0.276 1.580", "H -0.744 -2.642 -0.560", "H 0.934 -1.613 -1.513", "H -2.629 0.688 1.774", "H -1.333 0.790 2.786", "H 2.682 -0.739 -0.679", "H -2.648 1.645 -1.275", "H -1.714 -0.157 -2.665", "H -0.899 2.092 -2.856", "H -1.423 1.763 1.476", "H 0.646 -2.604 0.297", "H 1.061 1.198 1.737", "H 1.975 -2.049 -2.638", "H 2.106 2.355 1.412", "H 2.104 -0.434 0.747", "H 0.651 0.424 -1.086", "H 0.069 1.619 -0.168"], "saddle 6": ["N 0.003 -2.078 -0.152", "Si -0.661 -0.790 0.930", "N -1.623 0.745 1.834", "F -1.321 -1.780 2.140", "N -0.159 0.900 -0.791", "Si -1.390 1.193 -1.997", "F -2.104 -0.813 -0.004", "O 2.944 -0.470 0.187", "O 1.226 2.216 1.886", "O 1.513 -1.305 -2.232", "O 0.747 -0.287 1.586", "H -0.709 -2.733 -0.478", "H 0.895 -1.633 -1.480", "H -2.635 0.606 1.865", "H -1.294 0.829 2.799", "H 2.643 -0.735 -0.702", "H -2.600 1.720 -1.326", "H -1.679 -0.066 -2.717", "H -0.968 2.202 -3.010", "H -1.461 1.655 1.396", "H 0.709 -2.632 0.336", "H 1.035 1.210 1.770", "H 1.899 -2.106 -2.615", "H 2.087 2.354 1.467", "H 2.080 -0.426 0.726", "H 0.702 0.504 -1.172", "H 0.120 1.720 -0.246"], "the products' complex": ["N -1.603 -1.170 0.248", "Si -1.020 -0.514 -1.271", "N 0.673 -0.128 -1.498", "F -0.697 -2.172 -1.820", "N 0.177 2.096 1.648", "Si 0.326 3.434 0.549", "F -1.331 1.092 -0.725", "O 0.966 -3.723 -0.253", "O 0.544 -1.942 1.897", "O 2.120 0.132 0.915", "O -2.102 -0.288 -2.548", "H -2.216 -0.563 0.789", "H -0.558 1.427 1.411", "H 0.872 0.845 -1.726", "H 1.196 -0.736 -2.126", "H 0.905 -3.181 0.566", "H 0.984 2.997 -0.704", "H 1.190 4.438 1.222", "H -0.959 4.095 0.191", "H 0.395 -3.234 -0.880", "H -2.007 -2.104 0.206", "H 1.218 -1.256 1.683", "H -0.245 -1.634 1.368", "H 1.663 -0.038 0.045", "H 1.572 0.865 1.289", "H -2.178 -1.067 -3.116", "H 0.115 2.330 2.640"], "saddle 7": ["N -0.566 -1.650 -1.417", "Si 0.926 -0.717 -1.185", "N 1.077 -1.508 0.573", "F 2.095 -1.733 -1.803", "N -0.939 0.995 -0.342", "Si -0.800 2.627 -0.914", "F 0.703 0.169 -2.616", "O -0.600 -0.231 2.391", "O 1.352 1.558 2.053", "O -2.292 -1.689 0.878", "O 1.908 0.520 -0.535", "H -1.762 -1.679 0.041", "H -0.403 -2.659 -1.397", "H 2.034 -1.436 0.927", "H 0.839 -2.504 0.570", "H 0.451 -1.051 1.295", "H -1.521 3.624 -0.074", "H -1.371 2.672 -2.282", "H 0.621 3.047 -0.961", "H 1.626 1.276 1.156", "H -1.048 -1.442 -2.291", "H 0.606 0.916 2.264", "H -1.772 0.507 -0.669", "H -1.724 -1.153 1.505", "H -0.562 -0.577 3.294", "H 1.992 1.281 -1.126", "H -0.868 0.837 0.667"], "saddle 8": ["N -0.480 -1.889 -0.601", "Si 0.881 -0.609 -0.660", "N 2.121 0.745 -0.697", "F 1.983 -1.774 -1.299", "N -0.504 0.787 -0.033", "Si -1.382 1.691 -1.295", "F 0.349 -0.190 -2.265", "O -0.850 -1.297 2.804", "O 1.635 2.703 1.071", "O -2.578 -1.284 0.656", "O 1.232 -0.983 1.022", "H -1.613 -1.596 0.031", "H -0.133 -2.731 -0.137", "H 2.183 1.171 -1.623", "H 3.058 0.382 -0.508", "H -0.059 -1.190 2.221", "H -2.289 2.651 -0.613", "H -2.202 0.766 -2.098", "H -0.420 2.459 -2.108", "H 1.890 1.964 0.405", "H -0.724 -2.182 -1.548", "H 1.969 2.397 1.927", "H -1.181 0.314 0.575", "H -3.179 -2.042 0.630", "H -1.589 -1.324 2.147", "H 1.878 -0.382 1.416", "H 0.003 1.443 0.576"], "intermediate 6": ["N -0.601 -1.765 -1.175", "Si 0.825 -0.656 -0.825", "N 0.881 -1.172 0.927", "F 2.002 -1.797 -1.383", "N -0.590 0.808 -0.360", "Si -1.231 1.773 -1.712", "F 0.718 0.007 -2.448", "O -0.151 0.427 2.812", "O 1.909 2.091 1.784", "O -2.662 -1.349 0.483", "O 2.061 0.561 -0.467", "H -2.330 -1.555 1.370", "H -0.325 -2.744 -1.077", "H 1.846 -1.221 1.257", "H 0.493 -2.105 1.066", "H 0.207 -0.221 2.094", "H -2.268 2.691 -1.169", "H -1.875 0.883 -2.696", "H -0.152 2.594 -2.295", "H 2.010 1.556 0.955", "H -0.929 -1.675 -2.137", "H 1.206 1.609 2.273", "H -1.358 0.331 0.130", "H -1.878 -1.564 -0.149", "H 0.052 0.003 3.659", "H 2.297 1.068 -1.254", "H -0.158 1.421 0.337"], "saddle 9": ["N -0.350 -1.745 -1.148", "Si 1.052 -0.624 -0.930", "N 1.229 -1.145 0.799", "F 2.299 -1.563 -1.590", "N -0.847 0.993 -0.306", "Si -1.578 1.753 -1.692", "F 0.708 0.103 -2.461", "O -0.363 -0.066 2.636", "O 1.485 2.062 1.858", "O -2.182 -1.664 0.916", "O 1.991 0.790 -0.535", "H -1.525 -1.691 0.148", "H -0.062 -2.719 -1.037", "H 2.167 -0.965 1.160", "H 1.060 -2.144 0.922", "H 0.257 -0.492 1.926", "H -2.739 2.617 -1.326", "H -2.089 0.714 -2.614", "H -0.582 2.624 -2.356", "H 1.706 1.617 1.003", "H -0.780 -1.678 -2.070", "H 0.850 1.449 2.279", "H -1.486 0.407 0.232", "H -1.695 -1.214 1.632", "H -0.121 -0.491 3.472", "H 2.002 1.428 -1.261", "H -0.404 1.643 0.344"]}, "notes_on_the_results": {"doubts": ["For intermediate 3: There is no value by Psi4's ωB97M-V, since it stopped with an error."]}, "run_times": ["search by a learned potential (OrbMol-v2) plus a model of solvation (27 atoms): 964 s on 32 vCPUs (AMD EPYC).", "convergence of saddles, with the descents to their ends, by B3LYP-D4 in C-PCM water, in PySCF, 18 runs (27 atoms): 332 to 1,252 s each on 8 vCPUs (AMD EPYC, Intel Xeon).", "relaxation of the lowest candidates by B3LYP-D4 in C-PCM water, in PySCF, 9 runs (27 atoms): 140 to 526 s each on 8 vCPUs (AMD EPYC, Intel Xeon).", "vibrations by B3LYP-D4 in C-PCM water, in PySCF, 18 runs (14 to 27 atoms): 147 to 1,478 s each on 16 vCPUs (AMD EPYC, Intel Xeon).", "def2-TZVPD single points in PySCF, in four functionals in SMD water, and in ωB97M-V also in C-PCM and a vacuum, 25 runs (2 to 27 atoms): 11 to 1,052 s each on 4 vCPUs (AMD EPYC, Intel Xeon).", "search by a learned potential (OrbMol-v2) plus a model of solvation, 2 runs (13 to 14 atoms): 185 to 417 s each on 16 vCPUs (AMD EPYC).", "relaxation of the lowest candidates by B3LYP-D4 in C-PCM water, in PySCF, 5 runs (2 to 14 atoms): 12 to 169 s each on 4 vCPUs (AMD EPYC, Intel Xeon).", "vibrations by B3LYP-D4 in C-PCM water, in PySCF, 4 runs (2 to 13 atoms): 7 to 176 s each on 4 vCPUs (AMD EPYC).", "search by a learned potential (OrbMol-v2) plus a model of solvation, 3 runs (2 to 9 atoms): 11 to 204 s each on 4 vCPUs (AMD EPYC).", "ωB97M-V/def2-QZVPPD single point in SMD water, in PySCF, 17 runs (27 atoms): 168 to 313 s each on 16 vCPUs (AMD EPYC, Intel Xeon).", "ωB97M-V/def2-QZVPPD single point in SMD water, in PySCF, 2 runs (13 to 14 atoms): 90 to 127 s each on 4 vCPUs (AMD EPYC, Intel Xeon)."]}